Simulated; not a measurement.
{"formula": "Y4CuGa12", "space_group": "Im-3m", "property": "optical response and colour of a metal", "method": {"name": "r²SCAN", "program": "dft", "known_error": "In our tests on 21 metals, its reflectance near 633 nm missed the measured one by 4 percentage points in the median, but by 19 to 28 in copper, TiN and AuAl₂, and in an earlier test by 38 in VN."}, "notes": ["The spectrum is that of independent particles, without local fields or spin–orbit coupling. The free electrons' damping isn't calculated, but taken as 0.1 eV. The transitions between bands are smeared by 0.1 eV, and their lifetimes, which would smooth peaks and dips, are left out.", "A reflectance is a flat surface's at normal incidence, and the colour is that of its mirror reflection in daylight. They and ε are means over polarisations. The film is free-standing and has that mean ε, and the sunlight is AM1.5G. The sphere is far smaller than the wavelength, and a value for a range is a mean over photon energy.", "The lowest plasmon is taken as the first energy at which ε₁ rises through zero with an ε₂ under 2, or under 5 if that zero is sharp. The strongest peak of energy loss can lie far higher. Over 8 eV ε₁ often grazes zero, so the plasmon can be many eV wide, and another zero could have counted. Its energy hasn't been tested against measurement."], "structure": {"cell": {"a": 8.574}, "sites": [["Y", "8c", 0.25, 0.25, 0.25], ["Cu", "2a", 0, 0, 0], ["Ga", "12d", 0.25, 0, 0.5], ["Ga", "12e", 0.2965, 0, 0]], "relaxed_in": "r²SCAN", "starting_structure": "a calculated one from the Alexandria database"}, "values": {"unscreened_plasma_energy_of_free_electrons_eV": 4.29, "lowest_plasmon_eV": 14.26, "interband_onset_eV": null, "reflectance_percent": {"450 nm": 69, "550 nm": 71, "633 nm": 71, "650 nm": 71}, "permittivity_at_633_nm": {"ε1": -16, "ε2": 35}, "interband_ε2": {"0.5 eV": 104, "0.75 eV": 66, "1 eV": 66, "1.25 eV": 50, "1.5 eV": 41, "2 eV": 33, "3 eV": 14, "5 eV": 7.0}, "plasmonic_quality_−ε1/ε2_at_633_nm": 0.47, "colour_CIELAB": {"L*": 87, "a*": 0, "b*": 1, "C*": 1}, "sunlight_absorbed_by_an_opaque_piece_percent": 29, "daylight_through_a_10_nm_film_percent": 13, "absorption_of_a_small_sphere_in_water_um2_per_um3": {"400 to 700 nm": 10, "700 to 1350 nm": 3.0}, "mean_interband_ε2_from_800_to_2500_nm": 61}, "ground_state": {"method": "r²SCAN", "program": "dft", "energy_above_hull_meV_per_atom": 35, "magnetic_order": "none"}, "notes_on_the_results": {"notes": ["With the transitions between bands, the lowest plasmon lies at 14.26 eV, where the mean ε₁ rises through zero and ε₂, with the free electrons' part, is 0.17.", "The mean ε₂ of the transitions between bands is already over 1 at 0.3 eV, the lowest energy that is looked at, so no onset is given. A clear window, in which it stays under 1 just above the plasmon, is looked for only where the plasmon lies under 5 eV.", "The absorption of a small sphere of it in water has no strong, clear peak between 0.5 and 5 eV, but rises to 76 μm² per μm³ by 5 eV. The sphere's plasmon needs ε₁ near −3.5 and a small ε₂."]}, "run_times": {"this_property": ["r²SCAN single point with independent-particle optics (17 atoms, 6×6×6 k-mesh, 223 bands, k·p interpolation between the k-points): 1.9 min on 4 vCPUs (AMD EPYC)."]}}